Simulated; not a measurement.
{"formula": "LaInTeO6", "space_group": "P312", "property": "surface energy and band edges", "of": {"face": "(1 0 -1 0)", "terminations": ["In, with 2 O at 0.22 Å beneath it as cut", "La, with 2 O at 0.15 Å beneath it as cut"]}, "method": {"name": "r²SCAN on a slab, with HSE06 for the band edges that are marked so", "program": "dft", "known_error": "In our tests on ten faces, ionisation energies were on average 0.4 eV off in HSE06 and 0.8 in r²SCAN, and up to 1.1 and 1.7 too low (MgO), and seven faces' affinities 0.3 and 0.4 eV off on average, and up to 0.9 and 1.2; the surface energy is untested."}, "notes": ["The band edges are the crystal's own, and leave out the face's states in the gap, which either side may hold.", "The cut breaks 7.2 In–O (2.16 Å) and 7.2 La–O (2.46 Å) bonds per nm², for the two new faces together.", "The slab's two sides differ, so its energy and stress are their means, and any pair of numbers is in the order of the terminations.", "The slab is bare and stoichiometric. A learned potential (PET-OMat) chose its cut and starting positions, from which r²SCAN relaxed it, with its middle held. A reconstruction may have been missed.", "The values leave out spin–orbit coupling.", "The remaining notes are on the crystal's structure and ground state.", "The gap in r²SCAN is typically 20 to 30% too narrow, by our tests."], "structure": {"cell": {"a": 5.402, "c": 5.137}, "sites": [["La", "1a", 0, 0, 0], ["In", "1d", "1/3", "2/3", 0.5], ["Te", "1f", "2/3", "1/3", 0.5], ["O", "6l", 0.38, 0.0317, 0.7144]], "relaxed_in": "r²SCAN", "starting_structure": "a calculated one from the Alexandria database", "slab": {"atoms": 45, "thickness_A": 23.4, "surface_cell": {"a": 5.14, "b": 5.4, "gamma": 90.0}}}, "values": {"mean_surface_energy_J_per_m2": 1.24, "ionisation_energy_eV": [6.56, 5.33], "electron_affinity_eV": [2.95, 1.73], "ionisation_energy_hse06_eV": [7.29, 6.05], "electron_affinity_hse06_eV": [2.6, 1.37], "filled_surface_states_above_valence_top_eV": 0.34, "empty_surface_states_below_conduction_bottom_eV": 0.44, "mean_tensile_surface_stress_averaged_over_directions_N_per_m": 0.2, "outer_atoms_move_out_from_slab_middle_A": [{"In": -0.22}, {"La": -0.35}]}, "ground_state": {"method": "r²SCAN", "program": "dft", "energy_above_hull_meV_per_atom": 13, "magnetic_order": "none"}, "run_times": {"this_property": ["The learned potential PET-OMat, first guess at the structure, which DFT may not use (9 atoms): 6 s on 4 vCPUs (AMD EPYC).", "The learned potential PET-OMat, screening and relaxations of candidate slabs, 4 runs (at most 128 atoms): from 65 s (1 face) to 8.3 min (12 faces) on 16 vCPUs, summing to 13 min.", "r²SCAN relaxation in a fixed cell, 6 runs (cell with vacuum): from 24 s (27 atoms, 12 k-points, 6 steps) to 81 s (72 atoms, 6 k-points, 8 steps) on 16 vCPUs, summing to 5.3 min.", "r²SCAN single point, 11 runs: from 16 s (54 atoms, 6 k-points, cell with vacuum) to 3.1 min (45 atoms, 80 k-points, cell with vacuum) on 16 vCPUs, summing to 9.5 min.", "r²SCAN single point, 6 runs: from 11 s (9 atoms, 84 k-points) to 49 s (27 atoms, 16 k-points, cell with vacuum) on 4 vCPUs (Intel Xeon), summing to 2.5 min.", "r²SCAN single point with band energies, 3 runs (cell with vacuum): from 85 s (45 atoms, 16 k-points, bands at 38 k-points) to 4.9 min (81 atoms, 9 k-points, bands at 14 k-points) on 16 vCPUs (Intel Xeon), summing to 10 min.", "r²SCAN single point with band energies (9 atoms, 4×4×4 k-mesh, bands at 1 k-point): 6 s on 4 vCPUs (Intel Xeon).", "HSE06 single point with band energies (9 atoms, 4×4×4 k-mesh, bands at 2 k-points): 19 s on 16 vCPUs (AMD EPYC).", "HSE06 single point, 3 runs (cell with vacuum): from 37 s (27 atoms, 9 k-points) to 2.4 min (54 atoms, 6 k-points) on 16 vCPUs (Intel Xeon), summing to 4.7 min.", "Together these used 12 vCPU-hours.", "These runs were for 4 cuts of its faces together."]}}